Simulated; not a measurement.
{"formula": "Ba2Pd2Pt", "space_group": "Immm", "property": "plasma frequency and Fermi velocity", "method": {"name": "r²SCAN", "program": "The DFT code and BoltzTraP2 26.3.1", "known_error": "In our tests on 28 metals, its plasma frequencies missed the measured ones by 13% in the median and were mostly too high, most of all in the magnets Fe and FeSn, at 1.7 and 2.6 times the measured."}, "notes": ["BoltzTraP2 interpolated the bands from 2158 irreducible k-points. The sums over the Fermi surface are at 300 K, without spin–orbit coupling. The plasma frequency is Drude's, unscreened. All electrons are taken to have one mean free path λ, which isn't calculated. Correlations that make electrons heavier are left out."], "values": {"plasma_frequency_eV": 1.52, "rms_fermi_velocity_1e5_m_per_s": 3.1, "resistivity_times_mean_free_path_1e-16_ohm_m2": 81.5, "lowest_plasma_frequency_eV": 1.38, "highest_plasma_frequency_eV": 1.73, "resistivity_times_mean_free_path_along_best_axis_1e-16_ohm_m2": 65.7, "resistivity_times_mean_free_path_along_worst_axis_1e-16_ohm_m2": 94.4}, "structure": {"cell": {"a": 4.8, "b": 5.597, "c": 9.392}, "sites": [["Ba", "4i", 0, 0, 0.3047], ["Pd", "4g", 0, 0.2491, 0], ["Pt", "2b", 0, 0.5, 0.5]], "relaxed_in": "r²SCAN", "starting_structure": "a calculated one from the Alexandria database"}, "ground_state": {"method": "r²SCAN", "program": "dft", "energy_above_hull_meV_per_atom": 68, "magnetic_order": "none"}, "notes_on_the_results": {"notes": ["The plasma frequency is 1.73 eV along a, 1.44 along b and 1.38 along c, with a root mean square of 1.52. On their own k-mesh, these sums have 0.23 states per eV and atom at the Fermi level.", "The resistivity times λ is 65.7 × 10⁻¹⁶ Ω m² along a, 90.8 along b and 94.4 along c, with a harmonic mean of 81.5."]}, "run_times": {"this_property": ["r²SCAN single point with band energies, 2 runs (5 atoms, 384 k-points): 18 s (bands at 110 k-points) and 29 s (bands at 298 k-points) on 4 vCPUs (AMD EPYC).", "r²SCAN single point with band energies, 6 runs (5 atoms, 384 k-points): from 10 s (bands at 320 k-points) to 14 s (bands at 1,079 k-points) on 16 vCPUs (AMD EPYC), summing to 69 s.", "BoltzTraP2, band interpolation and Boltzmann transport, 4 runs (5 atoms): from 3 s (4 bands, 110 irreducible k-points) to 31 s (4 bands, 2,158 irreducible k-points) on 4 vCPUs (AMD EPYC), summing to 44 s.", "Together these used 24 vCPU-minutes."]}}